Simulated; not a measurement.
{"formula": "CaIn2O4", "space_group": "Pnma", "property": "electric field gradients and quadrupole couplings", "method": {"name": "r²SCAN", "program": "dft", "known_error": "In our tests on 74 crystals, 83 quadrupole couplings of various elements lay typically 10% from the measured ones, and within 25% four times in five, though small ones can be far off."}, "notes": ["The gradients are for atoms at rest. Vzz is the tensor's principal value of largest size. A coupling is the size of eQVzz/h, for the isotope's tabulated quadrupole moment Q (Stone, IAEA, INDC(NDS)-0833, 2021). A site's number counts its element's sites in the structure's order.", "Spin–orbit coupling is left out, which can move the gradients at and beside In. In our tests it moved some heavy elements' by next to nothing, and Bi's in Bi₂Se₃ by over half.", "The remaining notes are on the crystal's structure and ground state.", "The gap in r²SCAN is typically 20 to 30% too narrow, by our tests."], "caution": "Some of these results are doubtful; see the notes after them.", "values": {"sites": {"Ca": {"Vzz_1e21_V_per_m2": 0.97, "asymmetry": 0.47, "isotope": "43Ca", "quadrupole_coupling_size_MHz": 0.961, "highest_NQR_line_MHz": 0.201}, "In1": {"Vzz_1e21_V_per_m2": -8.03, "asymmetry": 0.37, "Vzz_axis": "along c (towards a neighbouring O)", "isotope": "115In", "quadrupole_coupling_size_MHz": 150, "highest_NQR_line_MHz": 24.7}, "In2": {"Vzz_1e21_V_per_m2": -3.13, "asymmetry": 0.75, "Vzz_axis": "along b", "isotope": "115In", "quadrupole_coupling_size_MHz": 58.4, "highest_NQR_line_MHz": 9.27}, "O1": {"Vzz_1e21_V_per_m2": -1.98, "asymmetry": 0.91, "isotope": "17O", "quadrupole_coupling_size_MHz": 1.23, "highest_NQR_line_MHz": 0.329}, "O2": {"Vzz_1e21_V_per_m2": -2.81, "asymmetry": 0.0, "isotope": "17O", "quadrupole_coupling_size_MHz": 1.74, "highest_NQR_line_MHz": 0.522}, "O3": {"Vzz_1e21_V_per_m2": -2.51, "asymmetry": 0.31, "isotope": "17O", "quadrupole_coupling_size_MHz": 1.55, "highest_NQR_line_MHz": 0.457}, "O4": {"Vzz_1e21_V_per_m2": -4.6, "asymmetry": 0.76, "isotope": "17O", "quadrupole_coupling_size_MHz": 2.85, "highest_NQR_line_MHz": 0.784}}}, "structure": {"cell": {"a": 9.659, "b": 3.22, "c": 11.322}, "sites": [["Ca", "4c", 0.2446, 0.25, 0.1522], ["In", "4c", 0.0692, 0.25, 0.3867], ["In", "4c", 0.0837, 0.25, 0.8943], ["O", "4c", 0.0874, 0.25, 0.5747], ["O", "4c", 0.2935, 0.25, 0.8226], ["O", "4c", 0.3742, 0.25, 0.5267], ["O", "4c", 0.4738, 0.25, 0.2827]], "relaxed_in": "r²SCAN", "starting_structure": "a calculated one from the Open Quantum Materials Database"}, "ground_state": {"method": "r²SCAN", "program": "dft", "energy_above_hull_meV_per_atom": 0, "magnetic_order": "none"}, "notes_on_the_results": {"notes": ["By Löwdin's projections, In1's p orbital along the axis of Vzz holds 0.42 electrons, and the two across it 0.40 each on average; In2's p orbital along the axis of Vzz holds 0.40 electrons, and the two across it 0.41 each on average. These counts move charge from anions to cations, so they compare only between sites with like neighbours, and to about 0.03 electron. In our tests an imbalance of under 0.2 electron followed the gradient poorly.", "Where the asymmetry is near 1, Vzz's sign and axis say little."]}, "run_times": {"this_property": ["r²SCAN single point with electric field gradients (28 atoms, 108 k-points): 11 s on 16 vCPUs (AMD EPYC).", "r²SCAN single point (28 atoms, 108 k-points): 14 s on 16 vCPUs (AMD EPYC).", "Together these used 6.7 vCPU-minutes."]}}